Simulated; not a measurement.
{"formula": "Sr3Ga3SbSi2O14", "space_group": "P321", "property": "point defect", "of": {"defect": "P on Si's site"}, "method": {"name": "HSE06 supercell at one k-point, with the atoms held where r²SCAN left them after a search in PBEsol, and corrected for its size", "program": "VASP 6.6.1, with our DFT code for the band gap and the permittivities, and pydefect 0.10.1 for the correction"}, "notes": ["Charges from +1 to −1 were calculated, in a supercell of 69 atoms whose images lie 9.7 Å apart. There, at one mean-value k-point, away from Γ, VASP relaxed eleven defect structures with PBEsol, and then, with r²SCAN, the best at each charge that the defect held. A relaxation stops, often at its first step in the second functional, once it is predicted to gain under 4 meV more in the first or 8 meV in the second, and that gain is counted. One that runs out of steps may have up to 50 meV left. The size correction (after Kumagai and Oba) uses a static permittivity of 10.7 to 16.2 by axis.", "VASP then ran HSE06 on four of the defect's structures and on the perfect cell, with the atoms held. Those are the states that were stable in r²SCAN or might become so, and the hybrid hasn't tested any other charge. The valence-band top is the perfect cell's highest level, moved by r²SCAN's step from its k-point to the true top, and the gap of 5.5 eV is HSE06's by our DFT code. These values leave out spin–orbit coupling, which hardly changes the ground state's gap.", "Only the nearest neighbours are listed, so longer bonds may be left out.", "The remaining notes are on the crystal's structure and ground state.", "The gap in r²SCAN is typically 20 to 30% too narrow, by our tests."], "caution": "Some of these results are doubtful; see the notes after them.", "structure": {"cell": {"a": 8.286, "c": 5.091}, "sites": [["Sr", "3e", 0.4324, 0, 0], ["Ga", "3f", 0.7493, 0, 0.5], ["Sb", "1a", 0, 0, 0], ["Si", "2d", "1/3", "2/3", 0.4674], ["O", "2d", "1/3", "2/3", 0.7812], ["O", "6g", 0.094, 0.2223, 0.7711], ["O", "6g", 0.1681, 0.6952, 0.3348]], "relaxed_in": "r²SCAN", "starting_structure": "a calculated one from the Materials Cloud three-dimensional crystals database, as copied in the data set Massive Atomic Diversity"}, "values": {"host_band_gap_eV": 5.51, "stable_charges": null, "transition_levels": [{"charges": "+1/-1", "above_valence_band_eV": null, "below_conduction_band_eV": null}]}, "ground_state": {"method": "r²SCAN", "program": "our DFT code", "energy_above_hull_meV_per_atom": 0, "magnetic_order": "none"}, "notes_on_the_results": {"notes": ["The study in r²SCAN has these doubts. At a charge of −1, but for the move of the conduction-band bottom to HSE06's, electrons are bound hardly more deeply than in the perfect crystal, if at all, and may lie on the host. So that charge isn't counted. Whether a charge more negative than +1 is stable isn't known, since that turns on an energy that this method can't give. The hybrid ran only on its structures, so a level beside a charge of −1 isn't settled here either.", "As the Fermi level rises through the gap, the defect's charge seems to go from +1 to −1. (+1/−1) isn't settled: at a charge of 0, the study in r²SCAN, with self-interaction taken out, traps its electron, and the hybrid binds it less than that study does, and by under 0.6 eV if at all, on a structure from that study. Whatever that state's energy, the charges +1 and −1 cross 4.87 eV above the valence-band top and 0.64 eV below the conduction-band bottom, so the donor level is at least that deep. The charge of −1 may not be stable at all, since the state at a charge of 0 may lie lower.", "Counting from the valence-band top, the study from r²SCAN's energies, in the same gap, has (+1/−1) at 4.79 eV. Not all of that study's levels are settled.", "At a charge of +1, it has 4 O at 1.51 to 1.56 Å, where Si had 4 O at 1.60 to 1.65 Å. At a charge of −1, it has 4 O at 1.52 to 1.56 Å, where Si had 4 O at 1.60 to 1.65 Å, and 2 O atoms have moved 0.8 to 0.9 Å off their sites.", "These further numbers aren't settled. A state at a charge of 0 isn't counted, since a carrier is bound less than in r²SCAN with its self-interaction taken out. If it is counted, then by HSE06's own states, at +1, 0 and −1, (+1/0) lies 0.00 eV inside the conduction band.", "HSE06 often makes so wide a gap too narrow, by a few tenths of an eV or, in the widest, by over 2 eV, so levels may lie further from one edge or both than is given, and one just inside the true gap may be missed."], "on_the_method": {"known_error": "Twenty donors' levels were 0.13 eV from measured ones on average, but the eight deeper than 0.1 eV were 0.3 off and the worst 1.2."}}, "run_times": {"this_property": ["Our DFT code, r²SCAN single point (23 atoms, 36 k-points): 17 s on 4 vCPUs (AMD EPYC).", "Our DFT code, HSE06 single point with band energies (23 atoms, 36 k-points, bands at 2 k-points): 90 s on 16 vCPUs (AMD EPYC).", "Our DFT code, r²SCAN single point with band energies (23 atoms, 72 k-points, bands at 4 k-points): 17 s on 4 vCPUs (AMD EPYC).", "Our DFT code, r²SCAN DFPT Γ-point phonons, permittivity and Born charges with their ground state (23 atoms, 36 k-points, further k-points of its own for the field's response): 61 s on 16 vCPUs (AMD EPYC).", "pydefect, finite-size charge corrections, 15 runs: 2 to 3 s each on 4 vCPUs, summing to 31 s.", "Its runs, timed or not, include those on the perfect crystal, and the semilocal search for the defect's structures."]}}